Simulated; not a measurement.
{"fragment": "cyclo[C(C)CHCHCHCH]", "formula": "C6H4", "face": "Rh(100)", "about": "Part of a network of reactions for the thermal atomic layer deposition of Rh on itself. The slab was cut from the crystal at rev-vdW-DF2's lattice (a = 3.811 Å), and is 7.6 Å thick, with its lowest 60% of atoms held. In rev-vdW-DF2 its surface energy is 14% above that of the lowest face that was tried, (111). In rev-vdW-DF2's tests of this slab with Cl, CO and an adatom, a finer k-mesh than the energies' moved an energy of adsorption by up to 0.01 eV (0.6%), a wider cell (where the site was the same) by 0.007 eV (0.4%), and more held layers by 0.02 eV (1.1%), where the percentages are of those energies' mean size.", "method": "Plane-wave PAW DFT. rev-vdW-DF2 made the structures and vibrations, from starts that learned potentials proposed, and r²SCAN+rVV10, optB88-vdW and RPBE are single points on those structures. optB88-vdW is close kin to rev-vdW-DF2, so their agreement shows little, and RPBE has no dispersion, so it binds large fragments too weakly. A star marks what is adsorbed. Each fragment is alone in its cell on a clean face, where a film that grows is crowded and rough. Energies are electronic, with no zero-point energy unless they say so. The slab is Rh80, with its lowest 48 atoms held, in a cell of 1.16 nm² by 22.5 Å, with a dipole correction. Its k-mesh is 2×2 shifted for structures and 3×3 for energies, which are extrapolated from a Gaussian smearing of 0.2 eV. Each energy had a search for lower electronic states. rev-vdW-DF2's also tested for a magnet, and the other methods have spin only where it found one. Free molecules and solids were relaxed in rev-vdW-DF2 too, in cells and meshes of their own, and each method has one cutoff for them and the slab. Atoms count as bonded within 1.22 times the sum of their covalent radii plus 0.1 Å, and hollows of different stacking aren't told apart. Wavenumbers are with the slab held still, so by the reduced mass the stretch of a bond to one of its atoms is too low, by up to about half where that atom is much the lighter.", "search": "The learned potential PET-MAD relaxed 112 starts, which were made by docking it at random sites. It then tried 96 changes to the lowest. Another learned potential relaxed 144 more starts. DFT relaxed 2 of the proposed structures.", "known_errors": ["Against 9 binding energies of H, O and small molecules on Ru, Rh and Ir, derived from measurements, the mean absolute error was 0.33 eV (29% of the mean size) in rev-vdW-DF2, 0.49 (43%) in r²SCAN+rVV10, 0.33 (29%) in optB88-vdW and 0.29 (25%) in RPBE. In rev-vdW-DF2, all of them were too strong. RPBE's error is mostly that of NH₃ and two alkanes, which it binds too weakly or not at all. In rev-vdW-DF2, 7 differences between them of over 0.2 eV (0.61 on average) were 25% off, and 100% had the right sign. So rev-vdW-DF2 missed our pass mark (0.2 eV and 25%, with differences under 50% off and 85% right in sign). Trends between faces are barely tested. No measured case had a halogen, a precursor or a large ligand, or was on Mo or a compound.", "A random 75 early fragments were searched again, about three times as hard and from another seed. In rev-vdW-DF2 that found a state over 0.1 eV lower (3% of a mean formation energy) in 6 of them, by at most 0.8 eV. The larger ones among them had had about 50 to 65 starts on PET-MAD, where later ones have 112."], "first_starts_that_became_something_else_on_PET-MAD": {"cyclo[CCHCHCHCH]* + C*": 10, "cyclo[C(C)CHCCHCH]* + H*": 1}, "formation_energy_eV": {"reaction": "6 CH4(g) → cyclo[C(C)CHCHCHCH]* + 10 H2(g)", "rev-vdW-DF2": 5.05, "r²SCAN+rVV10": 5.61, "optB88-vdW": 5.24, "RPBE": 7.31, "range": "2.26 eV, 39% of their mean size (0.56 eV without RPBE)", "signs": "agree"}, "in_rev-vdW-DF2": {"bonded": "C to 4 Rh; C to 2 Rh; C to 1 Rh (×4)", "bonds_to_the_slab_Å": {"C1–Rh(s)": [2.02, 2.02, 2.36, 2.36], "C2–Rh(s)": [2.35, 2.35], "C3–Rh(s)": [2.11], "C5–Rh(s)": [2.2], "C7–Rh(s)": [2.2], "C9–Rh(s)": [2.11]}, "own_bonds_Å": {"C1–C2": 1.45, "C2–C3": 1.48, "C3–C5": 1.47, "C5–C7": 1.48, "C2–C9": 1.48, "C7–C9": 1.47}, "bader_charge_e": -0.52, "bader_charges_e": {"C1": -0.37, "C2": -0.06, "C3": -0.1, "C5": -0.09, "C7": -0.09, "C9": -0.1}, "work_function_eV": {"clean": 5.37, "with_it": 4.74}, "d_band_centre_of_the_bonded_atoms_when_clean_eV": -1.69, "largest_move_of_a_slab_atom_Å": 0.13, "wavenumbers_cm-1": "113 144 219 305 348 389 418 506 588 605 686 723 734 747 795 852 859 921 950 1010 1115 1161 1218 1240 1279 1291 3029 3040 3069 3070", "poses_and_their_eV_above_it_on_the_structures_mesh": [["C to 4 Rh; C to 2 Rh; C to 1 Rh (×4)", 0.0], ["C to 3 Rh; C to 1 Rh (×5)", 1.19]], "structure_Å": "C1 0.00 0.00 1.11; C2 0.00 1.24 1.86; C3 -1.19 2.10 2.02; H4 -2.11 1.76 2.50; C5 -0.73 3.50 2.09; H6 -1.27 4.24 2.68; C7 0.75 3.49 2.09; H8 1.29 4.24 2.68; C9 1.20 2.10 2.02; H10 2.12 1.75 2.50; Rh(s) 1.34 -1.14 0.12; Rh(s) 1.40 1.54 0.00; Rh(s) -1.34 -1.14 0.12; Rh(s) -1.40 1.54 0.00; Rh(s) -1.34 4.20 0.09; Rh(s) 1.34 4.20 0.09"}, "run_times": ["a search for a fragment's poses with the learned potential PET-MAD (90 atoms): 716 s on 16 vCPUs (Intel Xeon).", "relaxations with a learned potential, and not DFT (90 atoms): 16 s on one shared H100.", "rev-vdW-DF2 relaxation of a slab, 3 runs (80 to 90 atoms): 67 to 182 s each on 16 vCPUs (AMD EPYC, Intel Xeon).", "rev-vdW-DF2 single point on a slab, with a search for lower electronic states, 3 runs (80 to 90 atoms): 26 to 554 s each on 16 vCPUs (AMD EPYC, Intel Xeon).", "r²SCAN+rVV10 single point on a slab, with a search for lower electronic states, 2 runs (80 to 90 atoms): 262 to 309 s each on 16 vCPUs (AMD EPYC, Intel Xeon).", "optB88-vdW single point on a slab, with a search for lower electronic states, 2 runs (80 to 90 atoms): 98 to 189 s each on 16 vCPUs (Intel Xeon).", "RPBE single point on a slab, with a search for lower electronic states, 2 runs (80 to 90 atoms): 41 to 167 s each on 16 vCPUs (Intel Xeon).", "rev-vdW-DF2 force constants of an adsorbate by finite differences in the DFT code, 2 runs (90 atoms): 680 to 771 s each on 16 vCPUs (AMD EPYC)."]}